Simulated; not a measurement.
{"formula": "Sr3Fe2O6", "space_group": "R-3c", "property": "altermagnetism and spin splitting", "method": {"name": "r²SCAN+U (U = 2.5 eV on Fe)", "program": "dft", "known_error": "Its classing of a given order agreed with a second analysis for all 137 antiferromagnets in our tests, so it is as sure as the calculated order and structure."}, "notes": ["The remaining notes are on the crystal's structure and ground state.", "In our tests on oxides, the gap in r²SCAN with a U missed measured ones by 0.5 eV on average, and was about as often too wide as too narrow.", "r²SCAN+U can choose the wrong magnetic order, or give one to a crystal that really has none."], "caution": "The crystal's structure or ground state is in some doubt; see the notes after the results.", "values": {"is_altermagnet": false, "largest_spin_moment_within_a_sphere_μB": 3.98, "best_other_order_less_best_altermagnet_meV_per_magnetic_atom": -9.0}, "structure": {"cell": {"a": 9.694, "c": 10.841}, "sites": [["Sr", "18e", 0.3672, 0, 0.25], ["Fe", "6a", 0, 0, 0.25], ["Fe", "6b", 0, 0, 0], ["O", "36f", 0.0199, 0.17, 0.3807]], "relaxed_in": "r²SCAN+U (U = 2.5 eV on Fe)", "starting_structure": "a guess, made by putting other elements into another crystal's structure, and relaxing or resizing it with learned potentials"}, "ground_state": {"method": "r²SCAN+U", "program": "dft", "energy_above_hull_meV_per_atom": 61, "magnetic_order": "antiferromagnetic"}, "notes_on_the_results": {"notes": ["In the calculated order, spins are parallel out to 5.42 Å, and opposed in 2/3 of the Fe1–Fe2 pairs at 5.67 Å and in 2/3 of the Fe1–Fe1 pairs at 5.88 Å. An element's sites are numbered as they come in the structure. The real crystal's pattern can be another.", "It isn't an altermagnet, since a translation takes one spin's atoms to the other's, which makes the two spins' bands the same at every k-point. Of the orders that were searched, the best altermagnet lies 9 meV per Fe higher. That compares the best order of each sort on the structure and k-points of the search's rougher runs, and so leaves out what each gains by relaxing.", "The remaining notes are on the crystal's structure and ground state.", "The crystal lies 61 meV per atom above another structure of this formula, one from the Materials Project in space group I4/mmm."]}}